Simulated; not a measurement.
{"formula": "La3BiS6", "space_group": "R-3", "property": "electric field gradients and quadrupole couplings", "method": {"name": "r²SCAN+rVV10", "program": "dft", "known_error": "In our tests on 74 crystals, 83 quadrupole couplings of various elements lay typically 10% from the measured ones, and within 25% four times in five, though small ones can be far off."}, "notes": ["The gradients are for atoms at rest. Vzz is the tensor's principal value of largest size. A coupling is the size of eQVzz/h, for the isotope's tabulated quadrupole moment Q (Stone, IAEA, INDC(NDS)-0833, 2021, and for Bi arXiv:2503.19488). A site's number counts its element's sites in the structure's order. The gradients are calculated with harder PAW data than usual, which can change the gradients at elements other than Bi by about a tenth.", "Spin–orbit coupling is left out, which can move the gradients at and beside Bi. In our tests it moved some heavy elements' by next to nothing, and Bi's in Bi₂Se₃ by over half.", "The remaining notes are on the crystal's structure and ground state.", "Without spin–orbit coupling, the gap in r²SCAN+rVV10 of a compound of Pb, Bi or Po can be far wider than the real one, as it is in PbTe and Bi₂Te₃.", "With spin–orbit coupling a gap in r²SCAN+rVV10 is usually too narrow, so it needn't be nearer the real one than the gap without."], "values": {"sites": {"La": {"Vzz_1e21_V_per_m2": -8.21, "asymmetry": 0.4, "isotope": "139La", "quadrupole_coupling_size_MHz": 40.9, "highest_NQR_line_MHz": 8.62}, "Bi1": {"Vzz_1e21_V_per_m2": 0.25, "asymmetry": 0.0, "Vzz_axis": "along c", "isotope": "209Bi", "quadrupole_coupling_size_MHz": 2.53, "highest_NQR_line_MHz": 0.421}, "Bi2": {"Vzz_1e21_V_per_m2": -0.96, "asymmetry": 0.0, "Vzz_axis": "along c", "isotope": "209Bi", "quadrupole_coupling_size_MHz": 9.84, "highest_NQR_line_MHz": 1.64}, "S1": {"Vzz_1e21_V_per_m2": 5.28, "asymmetry": 0.07, "isotope": "33S", "quadrupole_coupling_size_MHz": 8.86, "highest_NQR_line_MHz": 4.44}, "S2": {"Vzz_1e21_V_per_m2": 4.75, "asymmetry": 0.24, "isotope": "33S", "quadrupole_coupling_size_MHz": 7.97, "highest_NQR_line_MHz": 4.02}}}, "structure": {"cell": {"a": 11.995, "c": 14.15}, "sites": [["La", "18f", 0.0471, 0.2689, 0.2036], ["Bi", "3a", 0, 0, 0], ["Bi", "3b", 0, 0, 0.5], ["S", "18f", 0.0222, 0.2124, 0.4009], ["S", "18f", 0.031, 0.1912, 0.876]], "relaxed_in": "r²SCAN+rVV10", "starting_structure": "a calculated one from the Alexandria database"}, "ground_state": {"method": "r²SCAN+rVV10", "program": "dft", "energy_above_hull_meV_per_atom": 78, "magnetic_order": "none"}, "notes_on_the_results": {"notes": ["By Löwdin's projections, Bi1's p orbital along the axis of Vzz holds 0.69 electrons, and the two across it 0.71 each on average; Bi2's p orbital along the axis of Vzz holds 0.70 electrons, and the two across it 0.69 each on average. These counts move charge from anions to cations, so they compare only between sites with like neighbours, and to about 0.03 electron. In our tests an imbalance of under 0.2 electron followed the gradient poorly."]}, "run_times": {"this_property": ["r²SCAN+rVV10 single point with electric field gradients (20 atoms, 81 k-points, 800 eV cutoff): 26 s on 16 vCPUs (AMD EPYC).", "r²SCAN+rVV10 single point (20 atoms, 81 k-points): 17 s on 16 vCPUs (AMD EPYC).", "Together these used 11 vCPU-minutes."]}}